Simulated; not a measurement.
{"material": "amorphous SiO₂/largely crystalline HfO₂ with an oxide layer of Cs, at 3.6×10¹⁴ cations/cm²", "family": "thinner and thicker dipole layers between amorphous silica and largely crystalline hafnia", "design": {"dopant": "Cs", "codopant": null, "share": 50, "cations": 4}, "added_cations_1e14_per_cm2": {"Cs": 3.63}, "method": "Learned potentials made this structure. NEP89 quenched the two films, and PET-MAD relaxed them, and then, with every mass set to 25 u, melted the middle of the stack at 5000 K, held it at 3200 K for 4.5 ps, cooled it to 1400 K in 9 ps and then to 100 K, and relaxed it. r²SCAN at 500 eV (PAW, Γ point, dipole correction) then relaxed it for up to 12 steps, towards 0.12 eV/Å. Atoms tagged 0 stayed where the potentials put them, and those tagged 2 moved as one body. The undoped stacks' and crystalline oxides' values were calculated beforehand in the DFT code, with the same PAW files. A threshold shift is the vacuum step of a blank, which is the same stack with a layer of HfO₂, less this stack's. The blank's layer has as many cations as this one. What HSE06 adds to the blank is taken from a blank with eight. No cell was tested for whether bonds still join the silica to the hafnia.", "check_against_measurements": "At this dose the method failed its check. With La, Al and Y, mean shifts from the blank were 0.165 V off, where predicting no shift gives 0.166, though the three came out in the measured order. From the stack with no layer, which wasn't the check's zero, they were 0.05 V off. The measured values were interpolated or scaled from other doses, and the other elements and quantities are unchecked at this one. No measured shift was compared for Cs.", "limits": "There is no silicon channel, gate metal or fixed charge, and the layer was put at the interface by hand. The potentials have no explicit long-range electrostatics. PET-MAD's energies favour large dipoles more than r²SCAN's do, so it probably exaggerates differences between layers. The slab's free faces can set its gap. The melt's height is fixed by an assumed volume for each oxide, which the added thickness mostly repeats.", "note": "This is one small glass. Its step scatters from glass to glass by 0.6 to 1.2 V, depending on the layer, so only the mean of many is a prediction. A state's shares are as the DFT code divides it among the atoms, and another division would give other shares.", "zero_of_the_shifts": "The blank only adds HfO₂ to HfO₂, which should shift nothing, yet its vacuum step lies 0.21 ± 0.05 V from that of the stack with no layer, for an unknown cause. So the zero of these shifts is unsure by about that much, and those from the blank were mostly more negative than the measured ones.", "threshold_shift_of_all_cells_V": {"mean": -1.535, "standard_error": 0.116, "cells": 126, "mean_from_the_stack_with_no_layer": -1.317}, "r2SCAN": {"vacuum_step_hafnia_less_silica_eV": 1.038, "slab_gap_eV": 2.695, "highest_filled_state_shares": {"Si": 0.0, "O": 0.95, "Hf": 0.05, "Cs": 0.0}, "lowest_empty_state_shares": {"Si": 0.37, "O": 0.63, "Hf": 0.0, "Cs": 0.01}, "threshold_shift_V": -2.64, "largest_force_left_eV_per_angstrom": 0.092, "dopants": {"Cs": {"effective_coordination_number": 7.31, "oxygen_bond_angstrom": 3.174, "share_of_its_oxygens_on_Si": 0.38, "share_of_its_oxygens_on_Hf": 0.81}}, "Si_O_Si_bridges": 46, "oxygens_on_one_Si": 4, "O_O_bonds": 0}, "structure_from_the_learned_potentials": {"cell_angstrom": [10.5, 10.5, 29.0], "elements": "Si Si O O Si O O Si O Si Si Si O O O O Si Si O O O O Si O O O O O Si O Si O O O O O Si O Si O Si O O O O O O O O O Si O Si Si Si Si O Si O O O O O Si Si O O O O O O Si O O O O O O Hf O O O O O Hf O O Hf O Hf O O Hf O O O Hf Hf O Hf Hf O O Hf O O O O Hf Hf O Hf Hf Hf O O O O Hf O O O O O O O Hf O Hf Hf O O Hf O O O O Hf Hf Hf O Hf O O Cs Cs Cs Cs O O", "tags": "100111101110010111010010101001011010100111000111111010001110000100111010112212212112222221111121121222211212222121211112221111112122212121211122111111", "positions_angstrom": [[7.514, 4.258, 13.326], [10.06, 7.42, 6.598], [2.42, 7.739, 7.737], [5.866, 6.364, 9.716], [1.432, 2.999, 14.063], [0.82, 3.574, 9.774], [5.895, 4.284, 13.203], [6.4, 3.985, 7.145], [8.041, 1.768, 10.417], [3.311, 1.396, 12.242], [8.792, 1.804, 11.868], [7.18, 6.887, 6.292], [9.618, 8.591, 7.65], [4.082, 10.477, 12.609], [2.889, 2.609, 8.661], [9.126, 0.13, 11.969], [0.542, 3.9, 11.329], [7.007, 5.153, 9.691], [6.654, 5.325, 6.202], [1.537, 3.867, 12.615], [2.307, 5.9, 5.941], [6.117, 7.909, 5.561], [5.033, 4.163, 11.678], [0.992, 3.598, 7.135], [4.128, 4.146, 10.265], [8.722, 7.001, 5.732], [9.334, 7.926, 11.43], [6.251, 1.048, 8.708], [8.091, 9.01, 8.015], [6.165, 0.042, 11.14], [3.432, 8.661, 8.587], [2.343, 0.975, 10.926], [2.399, 1.692, 13.588], [0.709, 1.144, 8.582], [8.23, 5.563, 12.551], [4.889, 4.062, 7.714], [9.114, 6.252, 11.383], [2.571, 5.163, 8.415], [4.986, 8.916, 6.186], [3.692, 7.892, 10.008], [1.636, 0.247, 9.631], [0.474, 9.702, 10.241], [0.806, 8.001, 5.694], [0.138, 6.085, 7.359], [6.625, 2.439, 6.563], [6.395, 9.724, 13.688], [6.519, 4.132, 10.844], [0.022, 5.456, 11.391], [10.142, 2.601, 11.692], [8.384, 5.957, 9.988], [4.838, 7.014, 10.825], [2.778, 10.134, 8.579], [9.519, 9.448, 10.901], [1.266, 2.675, 8.47], [3.678, 4.028, 8.781], [6.469, 0.862, 7.084], [4.468, 5.82, 11.874], [5.513, 9.698, 12.379], [7.944, 2.685, 12.915], [7.447, 4.266, 8.344], [7.717, 10.283, 7.028], [4.834, 8.659, 7.793], [3.55, 8.438, 5.5], [7.073, 0.586, 9.989], [1.484, 5.181, 7.189], [7.299, 7.582, 7.778], [4.352, 2.628, 12.112], [8.179, 9.694, 9.614], [2.017, 4.06, 15.163], [5.354, 0.035, 6.159], [5.411, 8.174, 11.829], [2.321, 7.546, 6.122], [5.25, 9.338, 18.84], [0.159, 5.8, 18.773], [3.658, 4.294, 23.449], [6.104, 7.788, 23.497], [8.054, 6.368, 17.461], [6.423, 6.036, 21.685], [7.54, 0.788, 21.965], [5.356, 6.514, 18.492], [3.702, 6.033, 21.489], [2.489, 9.049, 17.554], [7.768, 7.692, 19.776], [8.957, 9.536, 21.488], [7.541, 4.287, 21.971], [8.911, 7.788, 23.446], [3.657, 0.789, 23.44], [2.292, 7.785, 21.967], [6.098, 0.784, 23.49], [3.852, 5.726, 19.415], [7.637, 0.906, 19.786], [8.328, 0.612, 15.268], [1.254, 7.486, 18.079], [0.555, 6.629, 16.27], [8.905, 0.79, 23.441], [7.338, 2.666, 17.273], [3.403, 9.527, 19.274], [10.205, 6.036, 23.074], [2.606, 7.662, 19.789], [2.292, 4.287, 21.971], [4.957, 9.534, 23.068], [6.422, 2.538, 21.683], [1.177, 9.537, 21.687], [9.024, 2.219, 16.225], [9.924, 4.134, 16.68], [6.102, 4.283, 23.5], [2.418, 4.298, 19.9], [8.951, 2.541, 21.489], [4.954, 6.035, 23.076], [2.288, 0.788, 21.969], [3.702, 2.544, 21.49], [1.368, 4.448, 17.106], [7.543, 7.786, 21.97], [3.354, 2.546, 19.309], [1.173, 6.036, 21.68], [2.494, 0.748, 19.833], [7.988, 9.428, 17.43], [8.769, 7.738, 14.934], [6.629, 2.577, 19.095], [8.909, 4.294, 23.446], [3.705, 9.534, 21.484], [1.172, 2.537, 21.679], [4.936, 3.979, 19.268], [10.408, 8.727, 18.787], [4.96, 1.537, 18.687], [9.785, 1.099, 17.674], [9.064, 10.196, 18.866], [8.047, 4.504, 14.837], [10.204, 9.536, 23.076], [8.78, 5.951, 19.369], [0.854, 7.784, 23.496], [0.848, 0.788, 23.498], [4.954, 2.537, 23.075], [7.713, 4.306, 19.786], [0.852, 4.284, 23.497], [2.718, 5.877, 17.687], [3.661, 7.787, 23.439], [6.493, 8.04, 18.098], [10.203, 2.537, 23.073], [9.149, 5.993, 15.896], [6.024, 8.311, 16.142], [7.555, 9.244, 15.312], [6.428, 9.535, 21.677], [8.951, 6.038, 21.488], [4.564, 0.75, 15.934], [0.711, 9.961, 15.241], [5.345, 4.743, 16.18], [2.853, 6.778, 14.146], [2.332, 2.831, 17.62], [0.08, 2.352, 14.65]]}, "structure_after_r2SCAN": {"cell_angstrom": [10.5, 10.5, 29.0], "elements": "Si Si O O Si O O Si O Si Si Si O O O O Si Si O O O O Si O O O O O Si O Si O O O O O Si O Si O Si O O O O O O O O O Si O Si Si Si Si O Si O O O O O Si Si O O O O O O Si O O O O O O Hf O O O O O Hf O O Hf O Hf O O Hf O O O Hf Hf O Hf Hf O O Hf O O O O Hf Hf O Hf Hf Hf O O O O Hf O O O O O O O Hf O Hf Hf O O Hf O O O O Hf Hf Hf O Hf O O Cs Cs Cs Cs O O", "tags": "100111101110010111010010101001011010100111000111111010001110000100111010112212212112222221111121121222211212222121211112221111112122212121211122111111", "positions_angstrom": [[7.527, 4.147, 13.223], [10.06, 7.42, 6.598], [2.42, 7.739, 7.737], [5.864, 6.331, 9.626], [1.535, 2.878, 13.996], [0.821, 3.584, 9.751], [5.906, 4.226, 13.133], [6.4, 3.985, 7.145], [8.208, 1.741, 10.277], [3.384, 1.337, 12.167], [8.85, 1.757, 11.797], [7.18, 6.887, 6.292], [9.618, 8.591, 7.65], [4.143, 10.395, 12.458], [2.889, 2.609, 8.661], [9.178, 0.094, 11.906], [0.591, 3.881, 11.327], [7.019, 5.151, 9.675], [6.654, 5.325, 6.202], [1.635, 3.77, 12.551], [2.307, 5.9, 5.941], [6.117, 7.909, 5.561], [5.044, 4.144, 11.64], [0.992, 3.598, 7.135], [4.077, 4.193, 10.268], [8.722, 7.001, 5.732], [9.353, 7.882, 11.388], [6.251, 1.048, 8.708], [8.091, 9.01, 8.015], [6.299, 0.14, 11.169], [3.432, 8.661, 8.587], [2.339, 0.949, 10.897], [2.534, 1.601, 13.534], [0.709, 1.144, 8.582], [8.218, 5.459, 12.451], [4.889, 4.062, 7.714], [9.141, 6.203, 11.359], [2.571, 5.163, 8.415], [4.986, 8.916, 6.186], [3.688, 7.862, 9.983], [1.628, 0.232, 9.62], [0.489, 9.649, 10.186], [0.806, 8.001, 5.694], [0.138, 6.085, 7.359], [6.625, 2.439, 6.563], [6.436, 9.612, 13.62], [6.501, 4.088, 10.764], [0.058, 5.432, 11.388], [10.16, 2.61, 11.673], [8.404, 5.947, 9.953], [4.877, 7.0, 10.765], [2.778, 10.134, 8.579], [9.547, 9.397, 10.872], [1.266, 2.675, 8.47], [3.678, 4.028, 8.781], [6.469, 0.862, 7.084], [4.553, 5.838, 11.851], [5.606, 9.672, 12.291], [7.883, 2.572, 12.775], [7.447, 4.266, 8.344], [7.717, 10.283, 7.028], [4.834, 8.659, 7.793], [3.55, 8.438, 5.5], [7.144, 0.618, 9.956], [1.484, 5.181, 7.189], [7.299, 7.582, 7.778], [4.416, 2.564, 11.98], [8.184, 9.667, 9.587], [2.115, 3.881, 15.115], [5.354, 0.035, 6.159], [5.575, 8.2, 11.612], [2.321, 7.546, 6.122], [5.405, 8.959, 18.588], [0.311, 5.456, 18.537], [3.79, 3.915, 23.156], [6.235, 7.409, 23.204], [8.205, 6.08, 17.222], [6.555, 5.657, 21.392], [7.672, 0.409, 21.671], [5.457, 6.113, 18.091], [3.834, 5.654, 21.195], [2.659, 8.686, 17.27], [7.877, 7.312, 19.505], [9.088, 9.157, 21.195], [7.672, 3.908, 21.678], [9.042, 7.41, 23.152], [3.788, 0.41, 23.147], [2.423, 7.406, 21.673], [6.23, 0.405, 23.196], [4.0, 5.368, 19.13], [7.746, 0.531, 19.517], [8.568, 0.307, 15.05], [1.386, 7.174, 17.827], [0.669, 6.443, 16.048], [9.036, 0.411, 23.148], [7.486, 2.306, 17.053], [3.564, 9.148, 19.02], [10.336, 5.657, 22.78], [2.765, 7.291, 19.511], [2.423, 3.908, 21.678], [5.088, 9.155, 22.775], [6.554, 2.159, 21.389], [1.308, 9.158, 21.393], [9.193, 1.905, 16.079], [10.052, 3.838, 16.524], [6.234, 3.904, 23.207], [2.503, 3.937, 19.526], [9.082, 2.162, 21.195], [5.085, 5.656, 22.783], [2.42, 0.409, 21.676], [3.833, 2.165, 21.197], [1.485, 4.078, 17.12], [7.675, 7.407, 21.677], [3.498, 2.156, 19.038], [1.304, 5.657, 21.386], [2.643, 0.367, 19.545], [8.133, 9.077, 17.19], [8.889, 7.453, 14.674], [6.762, 2.206, 18.87], [9.04, 3.915, 23.153], [3.836, 9.155, 21.191], [1.303, 2.158, 21.386], [5.067, 3.614, 19.063], [10.554, 8.395, 18.564], [5.098, 1.186, 18.364], [9.954, 0.753, 17.49], [9.196, 9.834, 18.652], [8.115, 4.316, 14.7], [10.335, 9.156, 22.782], [8.914, 5.583, 19.104], [0.985, 7.405, 23.203], [0.979, 0.409, 23.205], [5.085, 2.158, 22.782], [7.851, 3.941, 19.495], [0.983, 3.905, 23.203], [2.849, 5.553, 17.42], [3.792, 7.408, 23.146], [6.621, 7.648, 17.817], [10.334, 2.158, 22.78], [9.32, 5.729, 15.689], [6.152, 8.01, 15.879], [7.722, 8.967, 15.124], [6.559, 9.156, 21.384], [9.082, 5.659, 21.195], [4.566, 0.266, 15.772], [0.857, 9.688, 14.979], [5.368, 4.027, 16.018], [3.583, 6.808, 14.66], [2.464, 2.393, 17.351], [0.167, 2.174, 14.459]]}, "run_times": ["melt and quench of 2 cells with the learned potential PET-MAD, 64 runs (150 atoms): 2,106 to 4,467 s each on 4 vCPUs (AMD EPYC, Intel Xeon).", "r²SCAN relaxation, 127 runs (150 atoms): 109 to 1,030 s each on 16 vCPUs (AMD EPYC, Intel Xeon).", "HSE06 single point, 4 runs (150 atoms): 405 to 669 s each on 16 vCPUs (AMD EPYC, Intel Xeon)."]}